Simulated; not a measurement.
{"formula": "VRh", "space_group": "Cmmm", "property": "magnetocrystalline anisotropy and orbital moments", "method": {"name": "r²SCAN with spin–orbit coupling, in the projected form, by second variation, summed by tetrahedra", "program": "dft", "known_error": "On 20 ferromagnetic metals in our tests, given their measured structures and orders, it had the measured easy direction for 16 and the anisotropy constant within a factor of two for 10, but another order can reverse its sign. r²SCAN has no unique form for spins that can tilt. On 60 random magnets with small cells, in the DFT code but with smearing, older PAW data and coarser k-meshes, the spin–orbit part in its multicollinear form, which we trust less, differed from the projected form's by a median of 21%, and had the other sign for 6. In the projected form, second variation came within 10% of self-consistent runs for 56 of the 58 of those that had both."}, "notes": ["In the calculated order, spins are opposed in all of the V–V pairs at 2.36 Å and in none at 2.79 Å. The real crystal's pattern can be another.", "The anisotropy is for 0 K, and includes the dipolar energy. We haven't tested the orbital moments against measurements."], "caution": "The crystal's structure or ground state is in some doubt; see the notes after the results.", "structure": {"cell": {"a": 5.744, "b": 6.7, "c": 2.793}, "sites": [["V", "4g", 0.2054, 0, 0], ["Rh", "4j", 0, 0.2836, 0.5]], "relaxed_in": "r²SCAN", "starting_structure": "a calculated one from the Materials Project"}, "values": {"anisotropy_constant_MJ_per_m3": 0.056, "anisotropy_energy_meV_per_magnetic_atom": 0.0095, "easy_axis": "b", "hard_axis": "a", "direction_is_clear_of_the_k_point_error": false, "orbital_moments_μB": {"spins along b": {"V": -0.002}, "spins along c": {"V": 0.0}}}, "ground_state": {"method": "r²SCAN", "program": "dft", "energy_above_hull_meV_per_atom": 0, "magnetic_order": "antiferromagnetic", "kind_of_order_is_decided_in_this_method": false}, "notes_on_the_results": {"notes": ["Spin–orbit coupling is added to the collinear state by second variation. In r²SCAN the spin moments within atomic spheres are V ±0.56 μB.", "The easiest direction comes out as b. Spins along c cost 0.0095 meV per magnetic atom more, and along a, the hardest, 0.0194. The barrier between the first two is K = 0.056 MJ/m³, to within about 0.082 from the k-points and how they are summed. K is too near its error, so which direction is easier isn't settled.", "In meV per magnetic atom, the energy along c less that along b is made of +0.0156 from spin–orbit coupling in second variation with smearing, −0.0028 from removing the smearing and −0.0033 from the dipolar fields between the atoms (without a sample's shape). Half the change in each element's spin–orbit energy is V +0.0174, Rh −0.0011. That splits what two elements cause together equally between them, and would add up to the first part if second order were exact.", "Orbital moments are means over a site's atoms, projected on orthogonalised (Löwdin) atomic orbitals, in second variation, and positive where parallel to the atom's spin.", "The dipolar part is summed over the spin density of the run without spin–orbit coupling. It leaves out each atom's field on itself, taking an atom to be all the points that lie nearest to it. With touching spheres as the atoms, it would be −0.0036 meV per magnetic atom, in place of −0.0033.", "In its projected form, r²SCAN sees the spin density only along the direction that is being tested, so a tilt of the spins away from that direction has no exchange field.", "The finest k-mesh has 18,522 points. The directions' energies are summed on it by tetrahedra, which have no smearing but converge more slowly with the k-mesh. The density, the spin and orbital moments and the elements' shares have a Gaussian smearing of 0.1 eV. The PAW data and the cutoff, of 495 eV, are the defaults of the DFT code.", "The remaining notes are on the crystal's structure and ground state.", "The magnetic order is undecided, since the lowest states are too close to rank with confidence. DFT often gives a metal weak moments that the real one lacks, so this one's may not be real."]}, "run_times": {"this_property": ["r²SCAN single point (4 atoms, 686 k-points, spin-polarised): 18 s on 4 vCPUs (Intel Xeon).", "NumPy and SciPy, dipolar sum over the spin density: 2 s on 4 vCPUs (Intel Xeon).", "r²SCAN single point with force-theorem magnetic anisotropy, continued from the converged state, 2 runs (4 atoms, 686 k-points, spin-polarised): 2.4 min (5,488-point k-mesh for the non-self-consistent bands) and 4.8 min (18,522-point k-mesh for the non-self-consistent bands) on 4 vCPUs (Intel Xeon).", "Together these used 30 vCPU-minutes."]}}